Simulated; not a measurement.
{"fragment": "NH", "formula": "HN", "face": "D0₂₃-ZrAl₃(110)", "about": "Part of a network of reactions for the thermal atomic layer deposition of ZrAl3 on itself. The slab was cut from the crystal at rev-vdW-DF2's lattice (a = 4.007, c = 17.296 Å), and is 8.6 Å thick, with its lowest 57% of atoms held and Al outermost. In rev-vdW-DF2 it had the lowest surface energy of 26 endings of 5 low-index faces that aren't polar, each in its smallest cell, at chemical potentials midway between those of the film's equilibria with its two neighbouring solids. In rev-vdW-DF2's tests of this slab with Cl, CO and an adatom, a finer k-mesh than the energies' moved an energy of adsorption by up to 0.03 eV (1.9%), a wider cell (where the site was the same) by 0.01 eV (0.7%), and more held layers by 0.05 eV (3.6%), where the percentages are of those energies' mean size. The film is taken to be this form of the crystal, though it may grow in another, or be amorphous.", "method": "Plane-wave PAW DFT. rev-vdW-DF2 made the structures and vibrations, from starts that learned potentials proposed, and r²SCAN+rVV10, optB88-vdW and RPBE are single points on those structures. optB88-vdW is close kin to rev-vdW-DF2, so their agreement shows little, and RPBE has no dispersion, so it binds large fragments too weakly. A star marks what is adsorbed. Each fragment is alone in its cell on a clean face, where a film that grows is crowded and rough. Energies are electronic, with no zero-point energy unless they say so. The slab is Al66Zr18, with its lowest 48 atoms held, in a cell of 1.47 nm² by 22.5 Å, with a dipole correction. Its k-mesh is 2×2 shifted for structures and 3×3 shifted for energies, which are extrapolated from a Gaussian smearing of 0.2 eV. Each energy had a search for lower electronic states. rev-vdW-DF2's also tested for a magnet, and the other methods have spin only where it found one. Free molecules and solids were relaxed in rev-vdW-DF2 too, in cells and meshes of their own, and each method has one cutoff for them and the slab. Atoms count as bonded within 1.22 times the sum of their covalent radii plus 0.1 Å, and hollows of different stacking aren't told apart. Wavenumbers are with the slab held still, so by the reduced mass the stretch of a bond to one of its atoms is too low, by up to about half where that atom is much the lighter.", "search": "The learned potential PET-MAD relaxed 32 starts, which were made by docking it at random sites. It then tried 16 changes to the lowest. Another learned potential relaxed 48 more starts. DFT relaxed 2 of the proposed structures.", "known_errors": ["Against 9 binding energies of H, O and small molecules on Ru, Rh and Ir, derived from measurements, the mean absolute error was 0.33 eV (29% of the mean size) in rev-vdW-DF2, 0.49 (43%) in r²SCAN+rVV10, 0.33 (29%) in optB88-vdW and 0.29 (25%) in RPBE. In rev-vdW-DF2, all of them were too strong. RPBE's error is mostly that of NH₃ and two alkanes, which it binds too weakly or not at all. In rev-vdW-DF2, 7 differences between them of over 0.2 eV (0.61 on average) were 25% off, and 100% had the right sign. So rev-vdW-DF2 missed our pass mark (0.2 eV and 25%, with differences under 50% off and 85% right in sign). Trends between faces are barely tested. No measured case had a halogen, a precursor or a large ligand, or was on Mo or a compound.", "A random 75 early fragments were searched again, about three times as hard and from another seed. In rev-vdW-DF2 that found a state over 0.1 eV lower (3% of a mean formation energy) in 6 of them, by at most 0.8 eV. The larger ones among them had had about 50 to 65 starts on PET-MAD, where later ones have 112."], "formation_energy_eV": {"reaction": "NH3(g) → NH* + H2(g)", "rev-vdW-DF2": -1.07, "r²SCAN+rVV10": -1.08, "optB88-vdW": -1.19, "RPBE": -0.6, "range": "0.59 eV, 60% of their mean size (0.12 eV without RPBE)", "signs": "agree"}, "in_rev-vdW-DF2": {"bonded": "N to 2 Al and 1 Zr", "bonds_to_the_slab_Å": {"N1–Al(s)": [1.87, 1.87], "N1–Zr(s)": [2.43]}, "own_bonds_Å": {"N1–H2": 1.02}, "bader_charge_e": -1.55, "bader_charges_e": {"N1": -1.91, "H2": 0.36}, "work_function_eV": {"clean": 4.21, "with_it": 4.11}, "d_band_centre_of_the_bonded_atoms_when_clean_eV": 1.24, "largest_move_of_a_slab_atom_Å": 0.2, "wavenumbers_cm-1": "272 466 549 579 855 3417", "poses_and_their_eV_above_it_on_the_structures_mesh": [["N to 2 Al and 1 Zr", 0.0], ["N to 2 Al and 1 Zr", 0.07]], "structure_Å": "N1 0.00 0.00 0.46; H2 0.38 -0.38 1.33; Zr(s) 1.10 -1.08 -1.42; Al(s) -1.62 -0.63 -0.22; Al(s) 0.60 1.63 -0.22"}, "run_times": ["a search for a fragment's poses with the learned potential PET-MAD (86 atoms): 77 s on 16 vCPUs (Intel Xeon).", "relaxations with a learned potential, and not DFT (86 atoms): 6 s on one shared H100.", "rev-vdW-DF2 relaxation of a slab, 3 runs (84 to 86 atoms): 34 to 217 s each on 16 vCPUs (AMD EPYC, Intel Xeon).", "rev-vdW-DF2 single point on a slab, with a search for lower electronic states, 3 runs (84 to 86 atoms): 20 to 597 s each on 16 vCPUs (AMD EPYC, Intel Xeon).", "r²SCAN+rVV10 single point on a slab, with a search for lower electronic states, 2 runs (84 to 86 atoms): 74 to 129 s each on 16 vCPUs (AMD EPYC).", "optB88-vdW single point on a slab, with a search for lower electronic states, 2 runs (84 to 86 atoms): 37 to 95 s each on 16 vCPUs (AMD EPYC, Intel Xeon).", "RPBE single point on a slab, with a search for lower electronic states, 2 runs (84 to 86 atoms): 25 to 31 s each on 16 vCPUs (AMD EPYC).", "rev-vdW-DF2 force constants of an adsorbate by finite differences in the DFT code (86 atoms): 135 s on 16 vCPUs (AMD EPYC)."]}